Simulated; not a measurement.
{"formula": "Sb2Se3", "space_group": "R-3m", "property": "refractive index and optical absorption", "method": {"name": "r²SCAN+rVV10 by independent particles, moved to HSE06's gap, without excitons, local fields, phonons or spin–orbit coupling", "program": "dft", "known_error": "In our test on PbTe, whose gap spin–orbit coupling nearly closes, this method falsely made it a solar cell of 28% efficiency."}, "notes": ["The remaining notes are on the crystal's structure and ground state.", "With spin–orbit coupling a gap in r²SCAN+rVV10 is usually too narrow, so it needn't be nearer the real one than the gap without."], "caution": "Some of these results are doubtful; see the notes after them.", "values": {"refractive_index_at_long_wavelengths": 4.92, "electronic_permittivity": 24.2, "refractive_index_at_589_nm": 5.51, "refractive_index_at_589_nm_by_polarisation": {"across c": 5.74, "along c": 5.36}, "birefringence_at_long_wavelengths": 0.313, "birefringence_at_589_nm": 0.382, "abbe_number": null, "onset_of_direct_absorption_at_1_per_μm_eV": 0.72, "onset_above_band_gap_eV": 0.39, "onset_of_direct_absorption_at_10_per_μm_eV": 1.25, "direct_absorption_at_589_nm_per_μm": 66, "efficiency_of_an_ideal_solar_cell_0.5_μm_thick_by_direct_absorption_percent": 5.3}, "measured": ["Measured on Sb2Se3 (Pnma): electronic permittivity 13.7 (along a, 300 K, infrared reflectance).", "Measured on Sb2Se3 (Pnma): electronic permittivity 13.7 (in the basal plane).", "Measured on Sb2Se3 (Sb2S3 type, Pnma): electronic permittivity 15.1 (single crystal, along c, 300 K, infrared reflectivity).", "Measured on Sb2Se3 (amorphous): refractive index 3.285 (at 1550 nm, ellipsometry).", "Measured on Sb2Se3 (Pnma): refractive index 4.939 (at 800 nm, crystalline state, ellipsometry).", "Measured on Sb2Se3 (amorphous): refractive index 3.66 (at 800 nm, ellipsometry).", "Measured on Sb2Se3 (Pnma): refractive index 5.132 (at 633 nm, crystalline state, ellipsometry)."], "structure": {"cell": {"a": 4.03, "c": 28.992}, "sites": [["Sb", "6c", 0, 0, 0.3981], ["Se", "3a", 0, 0, 0], ["Se", "6c", 0, 0, 0.2153]], "relaxed_in": "r²SCAN+rVV10", "starting_structure": "a calculated one from the Open Quantum Materials Database"}, "ground_state": {"method": "r²SCAN+rVV10", "program": "dft", "energy_above_hull_meV_per_atom": 17, "magnetic_order": "none"}, "notes_on_the_results": {"notes": ["Spin–orbit coupling takes much of HSE06's gap, so this spectrum, which lacks it, may be far from the real one.", "Every transition is moved up by 0.17 eV, which makes the least direct gap 0.32 eV, as in HSE06. That is also its band gap.", "The transition across r²SCAN+rVV10's least direct gap, at Γ, is weak: its Kane energy 2|p|²/m is 0.51 eV, as a mean over polarisations (0.00 across c and 1.5 along c). The first transition at that point whose mean Kane energy is 1 eV or more lies 0.84 eV higher.", "Direct absorption that is under 1 per μm, but can still matter in a thick piece, begins at the least direct gap of 0.32 eV.", "Some polarisation reaches 1 per μm at 0.63 eV, and at 0.73 eV all of them do, a spread of 0.10 eV. By axis, it is first reached at 0.73 eV across c and 0.63 eV along c.", "Up to 7 eV, the mean ε₂, smoothed, has peaks of 39 at 2.8 eV and 3.3 at 6.7 eV.", "Light of 589 nm lies above the direct gap, so the index there is the real part of a complex one, which we haven't tested and which can change fast with the wavelength. The mean index doesn't rise from 656 nm to 486, where it is 5.96 and 5.25, so it has no Abbe number.", "Sunlight (AM1.5G) offers 68.6 mA/cm² above the band gap of 0.32 eV, of which a film 500 nm thick on a mirror, with no reflection at its front, absorbs 60.9. With only the radiative loss of a perfect absorber with that gap, a film's efficiency would be 5.3%. That is as uncertain as the absorption near the edge.", "The shift exceeds the gap that it corrects, so the strength of the absorption near the edge is uncertain. Local fields would lower the index and the absorption most for light polarised perpendicular to its layers. In our tests on four layered semiconductors, that index less the one within the layers was 0.2 to 0.6 too high, so a large birefringence may be half the real one, and a small one many times too small or of the wrong sign. If p, d or f levels of Sb form a band edge, spin–orbit coupling mixes them, which can brighten a weak or forbidden transition, though not one that parity forbids, and can shrink the spread between polarisations.", "Spin–orbit coupling, which is left out, narrows the least direct gap by 0.13 eV, and may move the onsets by as much. A solar cell's efficiency could be far from this one.", "Spin–orbit coupling may invert these bands, which would make this spectrum's edge false.", "The onsets share the error of HSE06's gap. In our tests on 27 semiconductors to which it gave under 1 eV, HSE06 missed the measured gap by 0.2 eV on average.", "The remaining notes are on the crystal's structure and ground state.", "The crystal lies 17 meV per atom above another structure of this formula, a measured one (COD 1537807) in space group Pnma, whose strongest bonds, judged by their lengths, form chains.", "In r²SCAN+rVV10, a gap as narrow as this crystal's is often half the real one, or less."]}, "run_times": {"this_property": ["HSE06 single point with band energies, 3 runs (5 atoms, 121 k-points): from 12 s to 34 s (both of those: bands at 3 k-points) on 16 vCPUs, summing to 63 s.", "r²SCAN+rVV10 single point with independent-particle optics, 2 runs (5 atoms, 338 k-points): 15 s (1 k-point for the optics, 8 empty bands) and 55 min (25 empty bands) on 4 vCPUs (Intel Xeon).", "Together these used 4.0 vCPU-hours."]}}